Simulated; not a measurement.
{"formula": "MgAs4", "space_group": "P4_12_12", "property": "refractive index and optical absorption", "method": {"name": "r²SCAN by independent particles, moved to HSE06's gap, without excitons, local fields, phonons or spin–orbit coupling", "program": "dft", "known_error": "In our tests on 54 crystals with direct gaps over 1.2 eV, it missed the refractive index measured below the gap by 3% on average, while Abbe numbers were about a quarter too high, and absorption near the edge was often only half the measured."}, "notes": ["The onsets share the error of HSE06's gap. In our tests on 150 semiconductors to which it gave 1 to 4 eV, HSE06 missed the measured gap by 0.3 eV on average, and was up to about 1 eV too narrow in ionic ones.", "Coordinates of k are in the reciprocal axes of the conventional cell.", "The remaining notes are on the crystal's structure and ground state.", "The gap in r²SCAN is typically 20 to 30% too narrow, by our tests."], "caution": "Some of these results are doubtful; see the notes after them.", "values": {"refractive_index_at_long_wavelengths": 3.33, "electronic_permittivity": 11.1, "refractive_index_at_589_nm": 4.02, "refractive_index_at_589_nm_by_polarisation": {"across c": 4.06, "along c": 3.95}, "birefringence_at_long_wavelengths": 0.16, "birefringence_at_589_nm": 0.112, "abbe_number": null, "onset_of_direct_absorption_at_1_per_μm_eV": 1.63, "onset_above_band_gap_eV": 0.16, "onset_of_direct_absorption_at_10_per_μm_eV": 2.09, "direct_absorption_at_589_nm_per_μm": 10, "efficiency_of_an_ideal_solar_cell_0.5_μm_thick_by_direct_absorption_percent": 28.1}, "structure": {"cell": {"a": 5.435, "c": 15.895}, "sites": [["Mg", "4a", 0.1974, 0.1974, 0], ["As", "8b", 0.0205, 0.9007, 0.1251], ["As", "8b", 0.0692, 0.676, 0.7975]], "relaxed_in": "r²SCAN", "starting_structure": "a measured one from the Crystallography Open Database"}, "ground_state": {"method": "r²SCAN", "program": "dft", "energy_above_hull_meV_per_atom": 0, "magnetic_order": "none"}, "notes_on_the_results": {"notes": ["Every transition is moved up by 0.32 eV, which makes the least direct gap 1.50 eV, as in HSE06. The band gap in HSE06 is 1.47 eV, and without phonons nothing is absorbed between the two.", "The transition across r²SCAN's least direct gap, at a point near k = (0.04, 0.04, 0), is weak: its Kane energy 2|p|²/m is 0.19 eV, as a mean over polarisations (0.28 across c and 0.00 along c). The first transition at that point whose mean Kane energy is 1 eV or more lies 0.35 eV higher.", "The polarisations' onsets lie close together: their spread, from where one reaches 1 per μm to where all do, is 0.05 eV.", "Up to 9 eV, the mean ε₂, smoothed, has a peak of 16 at 4.5 eV.", "Light of 589 nm lies above the direct gap, so the index there is the real part of a complex one, which we haven't tested and which can change fast with the wavelength. The mean index rises by 0.0728 from 656 to 486 nm, for an Abbe number of 41.6, which doesn't count, since the crystal absorbs at or near those wavelengths.", "Sunlight (AM1.5G) offers 30.0 mA/cm² above the band gap of 1.47 eV, of which a film 500 nm thick on a mirror, with no reflection at its front, absorbs 26.0. With only the radiative loss of a perfect absorber with that gap, a film's efficiency would be 28.1%."]}, "run_times": {"this_property": ["HSE06 single point with band energies (20 atoms, 36 k-points, bands at 3 k-points): 1.7 min on 16 vCPUs (AMD EPYC).", "r²SCAN single point with independent-particle optics, 2 runs (20 atoms, 36 k-points): 31 s (1 k-point for the optics, 30 empty bands) and 12 min (87 empty bands) on 4 vCPUs (AMD EPYC).", "Together these used 76 vCPU-minutes."]}}